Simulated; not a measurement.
{"material": "amorphous Ta₀.₈Hf₀.₂O₂.₄ on 4H-SiC", "family": "amorphous insulators on GaN and silicon carbide", "design": {"channel": "4H-SiC", "host": "Ta", "guest": "Hf", "share": 0.2, "nitrogen": 0}, "what": "one periodic stack of amorphous Ta₀.₈Hf₀.₂O₂.₄ and 4H-SiC(0001), with two interfaces", "formula": "Hf5Ta20C120H24O72Si120", "method": "Quenched from the melt with the learned potential PET-MAD, and partly relaxed in r²SCAN with the channel's inner planes held. The barriers use this stack's line-up, HSE06 edges for the channel, and dielectric-dependent PBE0 edges for the vibrating glass. The channel is two mirrored halves, whose backs are capped with hydrogen and face each other across a gap.", "check_against_measurements": {"summary": "Barriers for holes were compared with 18 photoemission values from three groups, mostly of simple oxides on GaN. A change of insulator within one group's values was 0.63 eV off, against 1.03 eV for predicting no change, but among the metal oxides alone it was hardly better than predicting no change. Barriers for electrons failed the same check (1.6 eV off, no better than no change), and oxynitrides, the interface's own dipole and the other properties are unchecked.", "properties": {"barrier for holes": {"bar": "missed, with an error in a change of 0.63 eV, where 0.5 was allowed and predicting no change gives 1.03", "least_change_taken_as_resolved": "0.65 eV"}}, "failed": {"barrier for electrons": "an error in a change of 1.63 eV, against a bar of 0.50 and 1.60 for predicting no change"}}, "known_limit": "Against 12 measured cases on GaN and SiC, ten of this method's conduction edges were within about 0.8 eV, as often high as low. MgO's was about 3 eV too low, and that of an oxide of Al and Ti 1.5 eV too high. So a change in the barrier for electrons between insulators was no better than predicting none.", "caveats": ["By our own rule, a cell is partly crystallised if its cations' strongest Bragg peak is over half a perfect crystal's. Glassy ones have 0.15 to 0.4 of it, and some lie between.", "The hybrid's gaps of these glasses can miss those of real films by about 2 eV either way. Silica's is 9.9 eV against a measured 8.9 (Afanas'ev and Stesmans, 2000), and MgO's barriers on GaN are 2.3 eV for holes and 0.1 for electrons, against a measured 1.2 and 2.8 (Supardan and colleagues, 2019)."], "quench_ps": 13.8, "partly_crystallised": false, "strongest_bragg_peak_of_the_cations": 0.335, "barriers_ev": {"electrons": 0.603, "holes": 2.015}, "r2scan_gap_at_one_k_point_ev": 2.043, "largest_force_left_ev_angstrom": 0.056, "structure_from_learned_potential": {"lattice_angstrom": [[9.228, 5.328, 0.0], [-9.228, 5.328, 0.0], [0.0, 0.0, 43.548]], "sites_fractional": [["Si", 0.0017, 0.504, 0.6297], ["Si", 0.1668, 0.841, 0.6283], ["Si", 0.9991, 0.0062, 0.6289], ["Si", 0.1708, 0.3421, 0.631], ["Si", 0.3318, 0.6737, 0.6305], ["Si", 0.3337, 0.1734, 0.6285], ["Si", 0.5032, 0.5054, 0.6283], ["Si", 0.6681, 0.8398, 0.6292], ["Si", 0.4972, 0.0043, 0.6297], ["Si", 0.6661, 0.3372, 0.6284], ["Si", 0.8336, 0.6762, 0.6304], ["Si", 0.8334, 0.1729, 0.629], ["C", 0.1658, 0.6715, 0.6151], ["C", 0.3337, 0.0064, 0.6143], ["C", 0.1667, 0.1736, 0.6155], ["C", 0.335, 0.5074, 0.6156], ["C", 0.4992, 0.8377, 0.6158], ["C", 0.501, 0.3375, 0.614], ["C", 0.6675, 0.6723, 0.6146], ["C", 0.8332, 0.0062, 0.6144], ["C", 0.6649, 0.1692, 0.6148], ["C", 0.8349, 0.5067, 0.6161], ["C", 0.0001, 0.8392, 0.6147], ["C", 0.003, 0.3383, 0.6152], ["Si", 0.1663, 0.6671, 0.5717], ["Si", 0.3336, 0.0013, 0.5713], ["Si", 0.1663, 0.1681, 0.5718], ["Si", 0.3333, 0.5014, 0.5719], ["Si", 0.4997, 0.8338, 0.572], ["Si", 0.5002, 0.3338, 0.5711], ["Si", 0.6669, 0.6676, 0.5715], ["Si", 0.8333, 0.0011, 0.5714], ["Si", 0.666, 0.1665, 0.5715], ["Si", 0.8339, 0.5016, 0.572], ["Si", 0.9998, 0.834, 0.5715], ["Si", 0.0009, 0.334, 0.5718], ["C", 0.1667, 0.5, 0.5571], ["C", 0.3333, 0.8333, 0.5571], ["C", 0.1667, 1.0, 0.5571], ["C", 0.3333, 0.3333, 0.5571], ["C", 0.5, 0.6667, 0.5571], ["C", 0.5, 0.1667, 0.5571], ["C", 0.6667, 0.5, 0.5571], ["C", 0.8333, 0.8333, 0.5571], ["C", 0.6667, 1.0, 0.5571], ["C", 0.8333, 0.3333, 0.5571], ["C", 0.0, 0.6667, 0.5571], ["C", 0.0, 0.1667, 0.5571], ["Si", 0.1667, 0.5, 0.5136], ["Si", 0.3333, 0.8333, 0.5136], ["Si", 0.1667, 1.0, 0.5136], ["Si", 0.3333, 0.3333, 0.5136], ["Si", 0.5, 0.6667, 0.5136], ["Si", 0.5, 0.1667, 0.5136], ["Si", 0.6667, 0.5, 0.5136], ["Si", 0.8333, 0.8333, 0.5136], ["Si", 0.6667, 1.0, 0.5136], ["Si", 0.8333, 0.3333, 0.5136], ["Si", 0.0, 0.6667, 0.5136], ["Si", 0.0, 0.1667, 0.5136], ["C", 0.1667, 0.6667, 0.4992], ["C", 0.3333, 0.0, 0.4992], ["C", 0.1667, 0.1667, 0.4992], ["C", 0.3333, 0.5, 0.4992], ["C", 0.5, 0.8333, 0.4992], ["C", 0.5, 0.3333, 0.4992], ["C", 0.6667, 0.6667, 0.4992], ["C", 0.8333, 0.0, 0.4992], ["C", 0.6667, 0.1667, 0.4992], ["C", 0.8333, 0.5, 0.4992], ["C", 0.0, 0.8333, 0.4992], ["C", 0.0, 0.3333, 0.4992], ["Si", 0.1667, 0.6667, 0.4558], ["Si", 0.3333, 0.0, 0.4558], ["Si", 0.1667, 0.1667, 0.4558], ["Si", 0.3333, 0.5, 0.4558], ["Si", 0.5, 0.8333, 0.4558], ["Si", 0.5, 0.3333, 0.4558], ["Si", 0.6667, 0.6667, 0.4558], ["Si", 0.8333, 0.0, 0.4558], ["Si", 0.6667, 0.1667, 0.4558], ["Si", 0.8333, 0.5, 0.4558], ["Si", 0.0, 0.8333, 0.4558], ["Si", 0.0, 0.3333, 0.4558], ["C", 1.0, 0.5, 0.4415], ["C", 0.1667, 0.8333, 0.4415], ["C", 0.0, 0.0, 0.4415], ["C", 0.1667, 0.3333, 0.4415], ["C", 0.3333, 0.6667, 0.4415], ["C", 0.3333, 0.1667, 0.4415], ["C", 0.5, 0.5, 0.4415], ["C", 0.6667, 0.8333, 0.4415], ["C", 0.5, 1.0, 0.4415], ["C", 0.6667, 0.3333, 0.4415], ["C", 0.8333, 0.6667, 0.4415], ["C", 0.8333, 0.1667, 0.4415], ["Si", 1.0, 0.5, 0.398], ["Si", 0.1667, 0.8333, 0.398], ["Si", 0.0, 0.0, 0.398], ["Si", 0.1667, 0.3333, 0.398], ["Si", 0.3333, 0.6667, 0.398], ["Si", 0.3333, 0.1667, 0.398], ["Si", 0.5, 0.5, 0.398], ["Si", 0.6667, 0.8333, 0.398], ["Si", 0.5, 1.0, 0.398], ["Si", 0.6667, 0.3333, 0.398], ["Si", 0.8333, 0.6667, 0.398], ["Si", 0.8333, 0.1667, 0.398], ["C", 0.1667, 0.6667, 0.3835], ["C", 0.3333, 0.0, 0.3835], ["C", 0.1667, 0.1667, 0.3835], ["C", 0.3333, 0.5, 0.3835], ["C", 0.5, 0.8333, 0.3835], ["C", 0.5, 0.3333, 0.3835], ["C", 0.6667, 0.6667, 0.3835], ["C", 0.8333, 0.0, 0.3835], ["C", 0.6667, 0.1667, 0.3835], ["C", 0.8333, 0.5, 0.3835], ["C", 0.0, 0.8333, 0.3835], ["C", 0.0, 0.3333, 0.3835], ["H", 0.1667, 0.6667, 0.359], ["H", 0.3333, 0.0, 0.359], ["H", 0.1667, 0.1667, 0.359], ["H", 0.3333, 0.5, 0.359], ["H", 0.5, 0.8333, 0.359], ["H", 0.5, 0.3333, 0.359], ["H", 0.6667, 0.6667, 0.359], ["H", 0.8333, 0.0, 0.359], ["H", 0.6667, 0.1667, 0.359], ["H", 0.8333, 0.5, 0.359], ["H", 0.0, 0.8333, 0.359], ["H", 0.0, 0.3333, 0.359], ["Si", 0.9932, 0.4938, 0.0001], ["Si", 0.168, 0.8365, 0.0003], ["Si", 0.9998, 0.0009, 0.9993], ["Si", 0.1572, 0.3292, 0.9986], ["Si", 0.3318, 0.6663, 0.0069], ["Si", 0.33, 0.1615, 0.9987], ["Si", 0.5035, 0.5025, 0.9985], ["Si", 0.6704, 0.8316, 0.999], ["Si", 0.4967, 0.0037, 0.9993], ["Si", 0.6646, 0.3328, 0.0009], ["Si", 0.8318, 0.6637, 0.0003], ["Si", 0.8311, 0.1676, 0.0007], ["C", 0.1632, 0.6641, 0.0139], ["C", 0.3325, 0.9998, 0.0159], ["C", 0.1657, 0.1674, 0.0135], ["C", 0.3314, 0.4975, 0.0125], ["C", 0.5011, 0.8345, 0.0126], ["C", 0.4962, 0.3328, 0.0134], ["C", 0.6664, 0.6661, 0.0149], ["C", 0.8322, 0.9994, 0.014], ["C", 0.6636, 0.1655, 0.0148], ["C", 0.8323, 0.4995, 0.0155], ["C", 0.9985, 0.833, 0.0139], ["C", 0.9979, 0.3331, 0.0156], ["Si", 0.1655, 0.6661, 0.0583], ["Si", 0.3334, 0.0009, 0.0581], ["Si", 0.1663, 0.1665, 0.0572], ["Si", 0.3329, 0.4986, 0.0578], ["Si", 0.5009, 0.8343, 0.0579], ["Si", 0.4993, 0.3332, 0.0571], ["Si", 0.6671, 0.6665, 0.0578], ["Si", 0.8335, 0.9997, 0.0575], ["Si", 0.6659, 0.1667, 0.0578], ["Si", 0.833, 0.4997, 0.0581], ["Si", 0.9997, 0.8338, 0.0574], ["Si", 0.9993, 0.333, 0.0581], ["C", 0.1667, 0.5, 0.0721], ["C", 0.3333, 0.8333, 0.0721], ["C", 0.1667, 1.0, 0.0721], ["C", 0.3333, 0.3333, 0.0721], ["C", 0.5, 0.6667, 0.0721], ["C", 0.5, 0.1667, 0.0721], ["C", 0.6667, 0.5, 0.0721], ["C", 0.8333, 0.8333, 0.0721], ["C", 0.6667, 1.0, 0.0721], ["C", 0.8333, 0.3333, 0.0721], ["C", 0.0, 0.6667, 0.0721], ["C", 0.0, 0.1667, 0.0721], ["Si", 0.1667, 0.5, 0.1156], ["Si", 0.3333, 0.8333, 0.1156], ["Si", 0.1667, 1.0, 0.1156], ["Si", 0.3333, 0.3333, 0.1156], ["Si", 0.5, 0.6667, 0.1156], ["Si", 0.5, 0.1667, 0.1156], ["Si", 0.6667, 0.5, 0.1156], ["Si", 0.8333, 0.8333, 0.1156], ["Si", 0.6667, 1.0, 0.1156], ["Si", 0.8333, 0.3333, 0.1156], ["Si", 0.0, 0.6667, 0.1156], ["Si", 0.0, 0.1667, 0.1156], ["C", 0.1667, 0.6667, 0.1301], ["C", 0.3333, 0.0, 0.1301], ["C", 0.1667, 0.1667, 0.1301], ["C", 0.3333, 0.5, 0.1301], ["C", 0.5, 0.8333, 0.1301], ["C", 0.5, 0.3333, 0.1301], ["C", 0.6667, 0.6667, 0.1301], ["C", 0.8333, 0.0, 0.1301], ["C", 0.6667, 0.1667, 0.1301], ["C", 0.8333, 0.5, 0.1301], ["C", 0.0, 0.8333, 0.1301], ["C", 0.0, 0.3333, 0.1301], ["Si", 0.1667, 0.6667, 0.1735], ["Si", 0.3333, 0.0, 0.1735], ["Si", 0.1667, 0.1667, 0.1735], ["Si", 0.3333, 0.5, 0.1735], ["Si", 0.5, 0.8333, 0.1735], ["Si", 0.5, 0.3333, 0.1735], ["Si", 0.6667, 0.6667, 0.1735], ["Si", 0.8333, 0.0, 0.1735], ["Si", 0.6667, 0.1667, 0.1735], ["Si", 0.8333, 0.5, 0.1735], ["Si", 0.0, 0.8333, 0.1735], ["Si", 0.0, 0.3333, 0.1735], ["C", 1.0, 0.5, 0.1878], ["C", 0.1667, 0.8333, 0.1878], ["C", 0.0, 0.0, 0.1878], ["C", 0.1667, 0.3333, 0.1878], ["C", 0.3333, 0.6667, 0.1878], ["C", 0.3333, 0.1667, 0.1878], ["C", 0.5, 0.5, 0.1878], ["C", 0.6667, 0.8333, 0.1878], ["C", 0.5, 1.0, 0.1878], ["C", 0.6667, 0.3333, 0.1878], ["C", 0.8333, 0.6667, 0.1878], ["C", 0.8333, 0.1667, 0.1878], ["Si", 1.0, 0.5, 0.2313], ["Si", 0.1667, 0.8333, 0.2313], ["Si", 0.0, 0.0, 0.2313], ["Si", 0.1667, 0.3333, 0.2313], ["Si", 0.3333, 0.6667, 0.2313], ["Si", 0.3333, 0.1667, 0.2313], ["Si", 0.5, 0.5, 0.2313], ["Si", 0.6667, 0.8333, 0.2313], ["Si", 0.5, 1.0, 0.2313], ["Si", 0.6667, 0.3333, 0.2313], ["Si", 0.8333, 0.6667, 0.2313], ["Si", 0.8333, 0.1667, 0.2313], ["C", 0.1667, 0.6667, 0.2458], ["C", 0.3333, 0.0, 0.2458], ["C", 0.1667, 0.1667, 0.2458], ["C", 0.3333, 0.5, 0.2458], ["C", 0.5, 0.8333, 0.2458], ["C", 0.5, 0.3333, 0.2458], ["C", 0.6667, 0.6667, 0.2458], ["C", 0.8333, 0.0, 0.2458], ["C", 0.6667, 0.1667, 0.2458], ["C", 0.8333, 0.5, 0.2458], ["C", 0.0, 0.8333, 0.2458], ["C", 0.0, 0.3333, 0.2458], ["H", 0.1667, 0.6667, 0.2703], ["H", 0.3333, 0.0, 0.2703], ["H", 0.1667, 0.1667, 0.2703], ["H", 0.3333, 0.5, 0.2703], ["H", 0.5, 0.8333, 0.2703], ["H", 0.5, 0.3333, 0.2703], ["H", 0.6667, 0.6667, 0.2703], ["H", 0.8333, 0.0, 0.2703], ["H", 0.6667, 0.1667, 0.2703], ["H", 0.8333, 0.5, 0.2703], ["H", 0.0, 0.8333, 0.2703], ["H", 0.0, 0.3333, 0.2703], ["Ta", 0.0168, 0.0142, 0.9186], ["Ta", 0.9199, 0.6197, 0.8066], ["O", 0.8361, 0.5035, 0.7144], ["O", 0.0597, 0.6391, 0.7697], ["O", 0.1422, 0.7661, 0.8646], ["O", 0.9967, 0.9444, 0.865], ["O", 0.6745, 0.3344, 0.666], ["Ta", 0.2199, 0.6363, 0.793], ["O", 0.8197, 0.6468, 0.9627], ["O", 0.5581, 0.6801, 0.9001], ["O", 0.1836, 0.1796, 0.9049], ["O", 0.3309, 0.8167, 0.918], ["O", 0.0522, 0.5591, 0.8206], ["O", 0.3736, 0.5201, 0.7138], ["O", 0.0351, 0.8299, 0.8079], ["O", 0.3351, 0.1922, 0.6659], ["O", 0.2579, 0.0335, 0.8411], ["O", 0.1748, 0.1002, 0.7812], ["O", 0.8818, 0.9891, 0.8121], ["Ta", 0.6778, 0.9182, 0.808], ["O", 0.8523, 0.8085, 0.9115], ["Ta", 0.0625, 0.0045, 0.8238], ["Ta", 0.9793, 0.2972, 0.9318], ["O", 0.8396, 0.1805, 0.9642], ["O", 0.1512, 0.6938, 0.7134], ["Ta", 0.3198, 0.8753, 0.6958], ["O", 0.1336, 0.3275, 0.9619], ["Ta", 0.5532, 0.3722, 0.8054], ["O", 0.6845, 0.8484, 0.6663], ["O", 0.5493, 0.5211, 0.8246], ["O", 0.8277, 0.3275, 0.914], ["O", 0.5524, 0.7659, 0.7791], ["O", 0.4012, 0.3582, 0.776], ["Ta", 0.6654, 0.6701, 0.9331], ["Ta", 0.8117, 0.4708, 0.9343], ["O", 0.8779, 0.0288, 0.7204], ["O", 0.4101, 0.4168, 0.8742], ["O", 0.0041, 0.4893, 0.6677], ["Ta", 0.324, 0.1616, 0.7488], ["Hf", 0.4224, 0.0339, 0.8188], ["O", 0.323, 0.1351, 0.9621], ["O", 0.7256, 0.2012, 0.7246], ["Ta", 0.9608, 0.6696, 0.735], ["O", 0.83, 0.1925, 0.6661], ["Ta", 0.8163, 0.3328, 0.6924], ["O", 0.1222, 0.4534, 0.9087], ["O", 0.4632, 0.1595, 0.7822], ["O", 0.6882, 0.518, 0.9128], ["Ta", 0.4834, 0.6071, 0.8601], ["Ta", 0.8721, 0.1676, 0.744], ["Ta", 0.4925, 0.7026, 0.7381], ["O", 0.9833, 0.6209, 0.9096], ["O", 0.9213, 0.1239, 0.9103], ["O", 0.0257, 0.2697, 0.7731], ["Hf", 0.2051, 0.3153, 0.7941], ["O", 0.678, 0.8176, 0.9617], ["O", 0.1808, 0.8398, 0.9641], ["O", 0.5031, 0.4897, 0.6655], ["O", 0.4811, 0.3073, 0.7222], ["O", 0.4141, 0.1217, 0.9022], ["O", 0.9842, 0.0, 0.6661], ["O", 0.3298, 0.8316, 0.8012], ["O", 0.5059, 0.2496, 0.8393], ["O", 0.4579, 0.8368, 0.7198], ["O", 0.5192, 0.5273, 0.9614], ["O", 0.1724, 0.2174, 0.8342], ["Hf", 0.329, 0.2054, 0.8738], ["O", 0.1822, 0.8566, 0.6656], ["O", 0.3135, 0.6808, 0.6683], ["O", 0.6678, 0.7378, 0.722], ["O", 0.9771, 0.4829, 0.9627], ["O", 0.5968, 0.0168, 0.828], ["O", 0.8333, 0.7032, 0.6673], ["O", 0.1941, 0.3651, 0.6692], ["O", 0.8412, 0.6574, 0.7683], ["O", 0.8568, 0.6389, 0.8478], ["Ta", 0.9777, 0.7556, 0.8806], ["Ta", 0.3298, 0.9839, 0.9346], ["O", 0.6318, 0.7823, 0.84], ["O", 0.0034, 0.0064, 0.9617], ["O", 0.7477, 0.4293, 0.8003], ["Ta", 0.8369, 0.8595, 0.6931], ["Hf", 0.18, 0.5187, 0.7008], ["Hf", 0.1991, 0.6537, 0.8933], ["O", 0.3095, 0.9998, 0.7258], ["O", 0.1309, 0.9171, 0.9124], ["O", 0.2156, 0.2194, 0.7242], ["O", 0.977, 0.8366, 0.7185], ["Ta", 0.3713, 0.3455, 0.6939], ["O", 0.3359, 0.6492, 0.8626], ["O", 0.9942, 0.3574, 0.718], ["O", 0.2822, 0.5143, 0.8107], ["O", 0.7337, 0.0547, 0.773], ["O", 0.6739, 0.3445, 0.9639], ["O", 0.4858, 0.0066, 0.9624], ["O", 0.4732, 0.9921, 0.6673], ["O", 0.271, 0.5961, 0.7533]]}, "structure_after_r2scan": {"lattice_angstrom": [[9.228, 5.328, 0.0], [-9.228, 5.328, 0.0], [0.0, 0.0, 43.548]], "sites_fractional": [["Si", 0.0017, 0.5005, 0.6297], ["Si", 0.1669, 0.8378, 0.6282], ["Si", 0.9993, 0.0029, 0.6288], ["Si", 0.171, 0.3385, 0.6308], ["Si", 0.3319, 0.6705, 0.6302], ["Si", 0.3336, 0.1699, 0.628], ["Si", 0.5034, 0.5022, 0.6283], ["Si", 0.6685, 0.837, 0.6291], ["Si", 0.4977, 0.0012, 0.6293], ["Si", 0.6665, 0.3341, 0.6284], ["Si", 0.8337, 0.6727, 0.63], ["Si", 0.8336, 0.1695, 0.6286], ["C", 0.1657, 0.6686, 0.6151], ["C", 0.3338, 0.0035, 0.6142], ["C", 0.1666, 0.1704, 0.6154], ["C", 0.3354, 0.5048, 0.6157], ["C", 0.4997, 0.835, 0.6158], ["C", 0.5014, 0.3348, 0.614], ["C", 0.6672, 0.6694, 0.6146], ["C", 0.8335, 0.0035, 0.6144], ["C", 0.6651, 0.1667, 0.6147], ["C", 0.835, 0.5038, 0.6161], ["C", 0.0006, 0.8365, 0.6146], ["C", 0.0032, 0.3355, 0.6152], ["Si", 0.1661, 0.6665, 0.5717], ["Si", 0.3336, 0.0008, 0.5712], ["Si", 0.1662, 0.1674, 0.5717], ["Si", 0.3335, 0.501, 0.5719], ["Si", 0.4999, 0.8332, 0.5719], ["Si", 0.5004, 0.3333, 0.5711], ["Si", 0.6667, 0.6671, 0.5715], ["Si", 0.8333, 0.0007, 0.5714], ["Si", 0.6659, 0.166, 0.5715], ["Si", 0.8339, 0.5011, 0.572], ["Si", 0.9999, 0.8336, 0.5715], ["Si", 0.0011, 0.3335, 0.5718], ["C", 0.1667, 0.5, 0.5571], ["C", 0.3333, 0.8333, 0.5571], ["C", 0.1667, 1.0, 0.5571], ["C", 0.3333, 0.3333, 0.5571], ["C", 0.5, 0.6667, 0.5571], ["C", 0.5, 0.1667, 0.5571], ["C", 0.6667, 0.5, 0.5571], ["C", 0.8333, 0.8333, 0.5571], ["C", 0.6667, 1.0, 0.5571], ["C", 0.8333, 0.3333, 0.5571], ["C", 0.0, 0.6667, 0.5571], ["C", 0.0, 0.1667, 0.5571], ["Si", 0.1667, 0.5, 0.5136], ["Si", 0.3333, 0.8333, 0.5136], ["Si", 0.1667, 1.0, 0.5136], ["Si", 0.3333, 0.3333, 0.5136], ["Si", 0.5, 0.6667, 0.5136], ["Si", 0.5, 0.1667, 0.5136], ["Si", 0.6667, 0.5, 0.5136], ["Si", 0.8333, 0.8333, 0.5136], ["Si", 0.6667, 1.0, 0.5136], ["Si", 0.8333, 0.3333, 0.5136], ["Si", 0.0, 0.6667, 0.5136], ["Si", 0.0, 0.1667, 0.5136], ["C", 0.1667, 0.6667, 0.4992], ["C", 0.3333, 0.0, 0.4992], ["C", 0.1667, 0.1667, 0.4992], ["C", 0.3333, 0.5, 0.4992], ["C", 0.5, 0.8333, 0.4992], ["C", 0.5, 0.3333, 0.4992], ["C", 0.6667, 0.6667, 0.4992], ["C", 0.8333, 0.0, 0.4992], ["C", 0.6667, 0.1667, 0.4992], ["C", 0.8333, 0.5, 0.4992], ["C", 0.0, 0.8333, 0.4992], ["C", 0.0, 0.3333, 0.4992], ["Si", 0.1667, 0.6667, 0.4558], ["Si", 0.3333, 0.0, 0.4558], ["Si", 0.1667, 0.1667, 0.4558], ["Si", 0.3333, 0.5, 0.4558], ["Si", 0.5, 0.8333, 0.4558], ["Si", 0.5, 0.3333, 0.4558], ["Si", 0.6667, 0.6667, 0.4558], ["Si", 0.8333, 0.0, 0.4558], ["Si", 0.6667, 0.1667, 0.4558], ["Si", 0.8333, 0.5, 0.4558], ["Si", 0.0, 0.8333, 0.4558], ["Si", 0.0, 0.3333, 0.4558], ["C", 1.0, 0.5, 0.4415], ["C", 0.1667, 0.8333, 0.4415], ["C", 0.0, 0.0, 0.4415], ["C", 0.1667, 0.3333, 0.4415], ["C", 0.3333, 0.6667, 0.4415], ["C", 0.3333, 0.1667, 0.4415], ["C", 0.5, 0.5, 0.4415], ["C", 0.6667, 0.8333, 0.4415], ["C", 0.5, 1.0, 0.4415], ["C", 0.6667, 0.3333, 0.4415], ["C", 0.8333, 0.6667, 0.4415], ["C", 0.8333, 0.1667, 0.4415], ["Si", 1.0, 0.5, 0.398], ["Si", 0.1667, 0.8333, 0.398], ["Si", 0.0, 0.0, 0.398], ["Si", 0.1667, 0.3333, 0.398], ["Si", 0.3333, 0.6667, 0.398], ["Si", 0.3333, 0.1667, 0.398], ["Si", 0.5, 0.5, 0.398], ["Si", 0.6667, 0.8333, 0.398], ["Si", 0.5, 1.0, 0.398], ["Si", 0.6667, 0.3333, 0.398], ["Si", 0.8333, 0.6667, 0.398], ["Si", 0.8333, 0.1667, 0.398], ["C", 0.1667, 0.6667, 0.3835], ["C", 0.3333, 0.0, 0.3835], ["C", 0.1667, 0.1667, 0.3835], ["C", 0.3333, 0.5, 0.3835], ["C", 0.5, 0.8333, 0.3835], ["C", 0.5, 0.3333, 0.3835], ["C", 0.6667, 0.6667, 0.3835], ["C", 0.8333, 0.0, 0.3835], ["C", 0.6667, 0.1667, 0.3835], ["C", 0.8333, 0.5, 0.3835], ["C", 0.0, 0.8333, 0.3835], ["C", 0.0, 0.3333, 0.3835], ["H", 0.1667, 0.6667, 0.359], ["H", 0.3333, 0.0, 0.359], ["H", 0.1667, 0.1667, 0.359], ["H", 0.3333, 0.5, 0.359], ["H", 0.5, 0.8333, 0.359], ["H", 0.5, 0.3333, 0.359], ["H", 0.6667, 0.6667, 0.359], ["H", 0.8333, 0.0, 0.359], ["H", 0.6667, 0.1667, 0.359], ["H", 0.8333, 0.5, 0.359], ["H", 0.0, 0.8333, 0.359], ["H", 0.0, 0.3333, 0.359], ["Si", 0.9941, 0.4919, 0.0004], ["Si", 0.1685, 0.8336, 0.0004], ["Si", 0.0006, 0.9985, 0.9993], ["Si", 0.1579, 0.3266, 0.9988], ["Si", 0.332, 0.6643, 0.0067], ["Si", 0.3307, 0.1585, 0.9983], ["Si", 0.5034, 0.5001, 0.9985], ["Si", 0.6709, 0.8293, 0.9988], ["Si", 0.4978, 0.0006, 0.9996], ["Si", 0.6649, 0.3303, 0.0009], ["Si", 0.8325, 0.6615, 0.0004], ["Si", 0.8316, 0.1651, 0.0007], ["C", 0.1636, 0.662, 0.0141], ["C", 0.3331, 0.9975, 0.0158], ["C", 0.1667, 0.1651, 0.0134], ["C", 0.3316, 0.4956, 0.0124], ["C", 0.5019, 0.8321, 0.0128], ["C", 0.4965, 0.3305, 0.0131], ["C", 0.6668, 0.664, 0.0148], ["C", 0.8329, 0.9973, 0.0138], ["C", 0.6645, 0.1635, 0.0147], ["C", 0.8325, 0.4973, 0.0154], ["C", 0.9992, 0.8309, 0.0138], ["C", 0.9983, 0.3308, 0.0156], ["Si", 0.1656, 0.6657, 0.0584], ["Si", 0.3335, 0.0005, 0.058], ["Si", 0.1664, 0.1661, 0.057], ["Si", 0.3328, 0.4985, 0.0578], ["Si", 0.5009, 0.8338, 0.0579], ["Si", 0.4992, 0.3327, 0.057], ["Si", 0.6672, 0.6661, 0.0577], ["Si", 0.8336, 0.9992, 0.0573], ["Si", 0.666, 0.1663, 0.0577], ["Si", 0.8329, 0.4992, 0.0581], ["Si", 0.9998, 0.8334, 0.0574], ["Si", 0.9993, 0.3325, 0.058], ["C", 0.1667, 0.5, 0.0721], ["C", 0.3333, 0.8333, 0.0721], ["C", 0.1667, 1.0, 0.0721], ["C", 0.3333, 0.3333, 0.0721], ["C", 0.5, 0.6667, 0.0721], ["C", 0.5, 0.1667, 0.0721], ["C", 0.6667, 0.5, 0.0721], ["C", 0.8333, 0.8333, 0.0721], ["C", 0.6667, 1.0, 0.0721], ["C", 0.8333, 0.3333, 0.0721], ["C", 0.0, 0.6667, 0.0721], ["C", 0.0, 0.1667, 0.0721], ["Si", 0.1667, 0.5, 0.1156], ["Si", 0.3333, 0.8333, 0.1156], ["Si", 0.1667, 1.0, 0.1156], ["Si", 0.3333, 0.3333, 0.1156], ["Si", 0.5, 0.6667, 0.1156], ["Si", 0.5, 0.1667, 0.1156], ["Si", 0.6667, 0.5, 0.1156], ["Si", 0.8333, 0.8333, 0.1156], ["Si", 0.6667, 1.0, 0.1156], ["Si", 0.8333, 0.3333, 0.1156], ["Si", 0.0, 0.6667, 0.1156], ["Si", 0.0, 0.1667, 0.1156], ["C", 0.1667, 0.6667, 0.1301], ["C", 0.3333, 0.0, 0.1301], ["C", 0.1667, 0.1667, 0.1301], ["C", 0.3333, 0.5, 0.1301], ["C", 0.5, 0.8333, 0.1301], ["C", 0.5, 0.3333, 0.1301], ["C", 0.6667, 0.6667, 0.1301], ["C", 0.8333, 0.0, 0.1301], ["C", 0.6667, 0.1667, 0.1301], ["C", 0.8333, 0.5, 0.1301], ["C", 0.0, 0.8333, 0.1301], ["C", 0.0, 0.3333, 0.1301], ["Si", 0.1667, 0.6667, 0.1735], ["Si", 0.3333, 0.0, 0.1735], ["Si", 0.1667, 0.1667, 0.1735], ["Si", 0.3333, 0.5, 0.1735], ["Si", 0.5, 0.8333, 0.1735], ["Si", 0.5, 0.3333, 0.1735], ["Si", 0.6667, 0.6667, 0.1735], ["Si", 0.8333, 0.0, 0.1735], ["Si", 0.6667, 0.1667, 0.1735], ["Si", 0.8333, 0.5, 0.1735], ["Si", 0.0, 0.8333, 0.1735], ["Si", 0.0, 0.3333, 0.1735], ["C", 1.0, 0.5, 0.1878], ["C", 0.1667, 0.8333, 0.1878], ["C", 0.0, 0.0, 0.1878], ["C", 0.1667, 0.3333, 0.1878], ["C", 0.3333, 0.6667, 0.1878], ["C", 0.3333, 0.1667, 0.1878], ["C", 0.5, 0.5, 0.1878], ["C", 0.6667, 0.8333, 0.1878], ["C", 0.5, 1.0, 0.1878], ["C", 0.6667, 0.3333, 0.1878], ["C", 0.8333, 0.6667, 0.1878], ["C", 0.8333, 0.1667, 0.1878], ["Si", 1.0, 0.5, 0.2313], ["Si", 0.1667, 0.8333, 0.2313], ["Si", 0.0, 0.0, 0.2313], ["Si", 0.1667, 0.3333, 0.2313], ["Si", 0.3333, 0.6667, 0.2313], ["Si", 0.3333, 0.1667, 0.2313], ["Si", 0.5, 0.5, 0.2313], ["Si", 0.6667, 0.8333, 0.2313], ["Si", 0.5, 1.0, 0.2313], ["Si", 0.6667, 0.3333, 0.2313], ["Si", 0.8333, 0.6667, 0.2313], ["Si", 0.8333, 0.1667, 0.2313], ["C", 0.1667, 0.6667, 0.2458], ["C", 0.3333, 0.0, 0.2458], ["C", 0.1667, 0.1667, 0.2458], ["C", 0.3333, 0.5, 0.2458], ["C", 0.5, 0.8333, 0.2458], ["C", 0.5, 0.3333, 0.2458], ["C", 0.6667, 0.6667, 0.2458], ["C", 0.8333, 0.0, 0.2458], ["C", 0.6667, 0.1667, 0.2458], ["C", 0.8333, 0.5, 0.2458], ["C", 0.0, 0.8333, 0.2458], ["C", 0.0, 0.3333, 0.2458], ["H", 0.1667, 0.6667, 0.2703], ["H", 0.3333, 0.0, 0.2703], ["H", 0.1667, 0.1667, 0.2703], ["H", 0.3333, 0.5, 0.2703], ["H", 0.5, 0.8333, 0.2703], ["H", 0.5, 0.3333, 0.2703], ["H", 0.6667, 0.6667, 0.2703], ["H", 0.8333, 0.0, 0.2703], ["H", 0.6667, 0.1667, 0.2703], ["H", 0.8333, 0.5, 0.2703], ["H", 0.0, 0.8333, 0.2703], ["H", 0.0, 0.3333, 0.2703], ["Ta", 0.0209, 0.0062, 0.9186], ["Ta", 0.9229, 0.6051, 0.8069], ["O", 0.8377, 0.4963, 0.7146], ["O", 0.0606, 0.6241, 0.7697], ["O", 0.1441, 0.7553, 0.8645], ["O", 0.0025, 0.9334, 0.8644], ["O", 0.6756, 0.3289, 0.6661], ["Ta", 0.2227, 0.6243, 0.793], ["O", 0.8208, 0.6432, 0.9627], ["O", 0.5611, 0.6704, 0.8998], ["O", 0.1876, 0.1703, 0.9043], ["O", 0.3337, 0.8081, 0.9181], ["O", 0.0558, 0.5445, 0.8206], ["O", 0.3743, 0.5102, 0.7138], ["O", 0.0414, 0.8162, 0.8078], ["O", 0.3349, 0.1852, 0.6655], ["O", 0.2631, 0.0204, 0.8407], ["O", 0.178, 0.0871, 0.7809], ["O", 0.8875, 0.9746, 0.8116], ["Ta", 0.6839, 0.9074, 0.8078], ["O", 0.8553, 0.803, 0.9112], ["Ta", 0.0689, 0.9914, 0.8229], ["Ta", 0.9805, 0.2885, 0.9318], ["O", 0.8396, 0.1752, 0.964], ["O", 0.152, 0.6856, 0.7134], ["Ta", 0.3219, 0.8653, 0.6949], ["O", 0.1346, 0.3215, 0.9619], ["Ta", 0.5581, 0.3593, 0.8052], ["O", 0.6857, 0.8445, 0.6664], ["O", 0.5537, 0.508, 0.8243], ["O", 0.829, 0.3208, 0.914], ["O", 0.5577, 0.7579, 0.7788], ["O", 0.405, 0.3454, 0.7759], ["Ta", 0.6679, 0.6647, 0.9335], ["Ta", 0.815, 0.4643, 0.9347], ["O", 0.8789, 0.0199, 0.7205], ["O", 0.4165, 0.4054, 0.8737], ["O", 0.0037, 0.4831, 0.6677], ["Ta", 0.3286, 0.1509, 0.7483], ["Hf", 0.4294, 0.0225, 0.8188], ["O", 0.3244, 0.1291, 0.9617], ["O", 0.7313, 0.1965, 0.7249], ["Ta", 0.9636, 0.6607, 0.7353], ["O", 0.8302, 0.186, 0.6659], ["Ta", 0.8177, 0.326, 0.6921], ["O", 0.1225, 0.4459, 0.9089], ["O", 0.4664, 0.1461, 0.782], ["O", 0.6928, 0.5136, 0.9129], ["Ta", 0.4866, 0.5953, 0.8599], ["Ta", 0.8763, 0.16, 0.744], ["Ta", 0.4951, 0.6933, 0.7377], ["O", 0.9869, 0.6142, 0.91], ["O", 0.9265, 0.1177, 0.9101], ["O", 0.0326, 0.2614, 0.7728], ["Hf", 0.2101, 0.3035, 0.7943], ["O", 0.6793, 0.8143, 0.9615], ["O", 0.1817, 0.8335, 0.964], ["O", 0.5034, 0.4839, 0.6655], ["O", 0.4835, 0.2975, 0.7215], ["O", 0.4165, 0.1096, 0.9019], ["O", 0.9852, 0.9944, 0.6661], ["O", 0.3321, 0.8195, 0.8016], ["O", 0.511, 0.2379, 0.8392], ["O", 0.4608, 0.8265, 0.719], ["O", 0.519, 0.5233, 0.9611], ["O", 0.1792, 0.2052, 0.8341], ["Hf", 0.3321, 0.1934, 0.8733], ["O", 0.1823, 0.8498, 0.6656], ["O", 0.3139, 0.676, 0.6683], ["O", 0.669, 0.7271, 0.7212], ["O", 0.9784, 0.4796, 0.9629], ["O", 0.6032, 0.0055, 0.828], ["O", 0.8332, 0.6968, 0.667], ["O", 0.1948, 0.358, 0.6691], ["O", 0.844, 0.6463, 0.769], ["O", 0.8595, 0.6258, 0.8479], ["Ta", 0.9797, 0.7457, 0.8805], ["Ta", 0.333, 0.9757, 0.935], ["O", 0.6349, 0.7685, 0.8395], ["O", 0.0053, 0.0007, 0.9616], ["O", 0.7526, 0.4144, 0.8001], ["Ta", 0.838, 0.8519, 0.6925], ["Hf", 0.1814, 0.5111, 0.701], ["Hf", 0.2027, 0.646, 0.8933], ["O", 0.3132, 0.9892, 0.7255], ["O", 0.1339, 0.9089, 0.9122], ["O", 0.219, 0.2088, 0.7241], ["O", 0.9761, 0.8258, 0.7186], ["Ta", 0.373, 0.3371, 0.6935], ["O", 0.3376, 0.6356, 0.8628], ["O", 0.9977, 0.3486, 0.7175], ["O", 0.2887, 0.5035, 0.8102], ["O", 0.7403, 0.0468, 0.7734], ["O", 0.6744, 0.3396, 0.9638], ["O", 0.4887, 0.001, 0.9625], ["O", 0.4744, 0.987, 0.6671], ["O", 0.2739, 0.589, 0.7527]]}, "definitions": "The barrier for holes is the channel's valence edge less the insulator's, and that for electrons is the insulator's conduction edge less the channel's. By our own rule, the glass's valence edge passes over one filled level for every 20 anions, which in oxides usually puts it 0.2 to 0.7 eV under the highest, and with nitrogen can put it further. Its conduction edge passes over up to as many empty levels that are spread over fewer than ten atoms.", "run_times": ["r²SCAN and HSE06 on the channel's crystal (8 atoms): 8 s on 16 vCPUs (Intel Xeon).", "melt, quench and vibrations of the glass with PET-MAD, 6 runs (102 atoms): 1,448 to 2,273 s each on 4 vCPUs (AMD EPYC).", "r²SCAN relaxation of the glass in the DFT code, 6 runs (102 atoms): 154 to 651 s each on 16 vCPUs (AMD EPYC, Intel Xeon).", "levels of the glass in the DFT code, once with HSE06 and twice with dielectric-dependent PBE0, 6 runs (102 atoms): 283 to 591 s each on 16 vCPUs (AMD EPYC, Intel Xeon).", "melt and quench of the insulator on the channel with PET-MAD, 10 runs (265 atoms): 803 to 2,076 s each on 16 vCPUs (AMD EPYC, Intel Xeon).", "r²SCAN relaxation of the stack in the DFT code, 10 runs (361 atoms): 167 to 781 s each on 16 vCPUs (AMD EPYC, Intel Xeon)."]}